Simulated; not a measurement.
{"formula": "SrZrN2", "space_group": "R-3m", "property": "effective masses", "method": {"name": "r²SCAN without spin–orbit coupling or phonons, as the bare bands' conductivity masses, averaged over each edge's carriers at 300 K", "program": "The DFT code and BoltzTraP2 26.3.1"}, "notes": ["A carrier's mass is the harmonic mean over directions.", "The distance to the next band is the least at one k-point, among the states within 0.1 eV of the edge.", "Coordinates of k are in the reciprocal axes of the conventional cell."], "caution": "Some of these results are doubtful; see the notes after them.", "values": {"electron_mass_mₑ": 0.3, "electron_masses_by_direction_mₑ": {"in the ab plane": 0.3, "along c": 0.28}, "electron_density_of_states_mass_mₑ": 0.79, "effective_density_of_conduction_states_at_300_K_per_cm3": 1.8e+19, "conduction_bottom_at": "zone-boundary point k = (0, 0.5, 1)", "distance_to_the_next_conduction_band_eV": 4.24, "hole_mass_mₑ": 0.55, "hole_masses_by_direction_mₑ": {"in the ab plane": 0.44, "along c": 1.1}, "hole_density_of_states_mass_mₑ": 0.96, "effective_density_of_valence_states_at_300_K_per_cm3": 2.4e+19, "valence_top_at": "Γ", "distance_to_the_next_valence_band_eV": 0.0}, "structure": {"cell": {"a": 3.373, "c": 17.751}, "sites": [["Sr", "3a", 0, 0, 0], ["Zr", "3b", 0, 0, 0.5], ["N", "6c", 0, 0, 0.2335]], "relaxed_in": "r²SCAN", "starting_structure": "a calculated one from the Materials Project"}, "ground_state": {"method": "r²SCAN", "program": "dft", "energy_above_hull_meV_per_atom": 0, "magnetic_order": "none"}, "notes_on_the_results": {"notes": ["Two bands meet at the valence top.", "The gap of these bands, 0.63 eV, is well under HSE06's with spin–orbit coupling, 1.15, so a light band's mass is probably too light.", "The remaining notes are on the crystal's structure and ground state.", "At its size, the gap in r²SCAN is typically 20 to 40% too narrow, by our tests, and can be under half the real one."], "on_the_method": {"known_error": "These bands' gap is far from HSE06's, which our tests don't cover, and a light band's mass can then be off by a factor of two or more."}}, "run_times": {"this_property": ["r²SCAN single point with band energies, 5 runs (4 atoms, 400 k-points): from 3 s (bands at 98 k-points) to 5 s (bands at 320 k-points) on 4 vCPUs (AMD EPYC), summing to 21 s.", "BoltzTraP2, band interpolation and Boltzmann transport (4 atoms, 4 bands, 521 irreducible k-points): 13 s on 4 vCPUs (AMD EPYC).", "Together these used 2.3 vCPU-minutes."]}}